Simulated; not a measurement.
{"formula": "CuScS2", "space_group": "P3m1", "property": "point defect", "of": {"defect": "V on Sc's site"}, "method": {"name": "DD-RSH-CAM supercell at one k-point, with the atoms held where r²SCAN left them after a search in PBEsol, and corrected for its size", "program": "Our DFT code for the hybrid's energies, with VASP 6.6.1 for the search and the defect's orbitals, our DFT code for the band gap and the permittivities, and pydefect 0.10.1 for the correction", "known_error": "Only four levels of V to Ni in semiconductors were checked, which were 0.5 eV from measured ones on average and up to 1.2. Those checks against measurement, and any on this hybrid's levels in the notes, took its energies from VASP, and weren't repeated with our DFT code's, which are used here."}, "notes": ["Charges from +2 to −4 were calculated, in a supercell of 48 atoms whose images lie 9.6 Å apart. There, at one mean-value k-point, away from Γ, VASP relaxed 37 defect structures with PBEsol, and then, with r²SCAN, the best at each charge that the defect held. A relaxation stops, often at its first step in the second functional, once it is predicted to gain under 4 meV more in the first or 8 meV in the second, and that gain is counted. One that runs out of steps may have up to 50 meV left. The size correction (after Kumagai and Oba) uses a static permittivity of 12 to 21 by axis.", "Where V has a partly filled d or f shell, its levels are less sure, since its structures and spins are r²SCAN's, and a hybrid too can misplace such a shell.", "Only the nearest neighbours are listed, so longer bonds may be left out.", "The remaining notes are on the crystal's structure and ground state.", "r²SCAN puts Cu's and Ag's filled d levels too high, so such a compound's gap is typically 0.6 to 1.1 eV too narrow, and can close."], "structure": {"cell": {"a": 3.735, "c": 5.997}, "sites": [["Cu", "1a", 0, 0, 0], ["Sc", "1b", "1/3", "2/3", 0.3989], ["S", "1a", 0, 0, 0.6232], ["S", "1c", "2/3", "1/3", 0.1401]], "relaxed_in": "r²SCAN", "starting_structure": "a measured one from the Crystallography Open Database"}, "values": {"host_band_gap_eV": 2.27, "stable_charges": [0, -1], "transition_levels": [{"charges": "0/-1", "above_valence_band_eV": 0.89, "below_conduction_band_eV": 1.38}]}, "ground_state": {"method": "r²SCAN", "program": "our DFT code", "energy_above_hull_meV_per_atom": 0, "magnetic_order": "none"}, "notes_on_the_results": {"notes": ["VASP then ran DD-RSH-CAM on three of the defect's structures and on the perfect cell, with the atoms held. Those are the states that were stable in r²SCAN or might become so, and the hybrid hasn't tested any other charge. The valence-band top is the perfect cell's highest level, moved by r²SCAN's step from its k-point to the true top, and the gap of 2.3 eV is DD-RSH-CAM's by our DFT code. DD-RSH-CAM's share of exact exchange falls from 100% at short range to 11% at long range, which is the inverse of the crystal's electronic permittivity, and is half way between at 0.4 Å. In our tests DD-RSH-CAM gives Cu₂O its measured gap, but makes those of CuCl, CuBr and CuI 0.5 to 0.8 eV too wide. Our DFT code then ran each of VASP's DD-RSH-CAM supercells again, with its own PAW files, starting from VASP's spins, and sought no other spin. The hybrid's energies and forces, the potentials for its size corrections and the perfect cell's levels are all our DFT code's. VASP's runs give only the shapes and heights of the defect's orbitals, which decide whether a state counts, and the atoms' shares of the spin.", "As the Fermi level rises through the gap, the defect's charge goes from 0 to −1. (0/−1) lies 0.89 eV above the valence-band top and 1.38 eV below the conduction-band bottom. No positive state was found to be stable in the gap.", "Counting from the valence-band top, the study from r²SCAN's energies, in HSE06's gap of 1.9 eV, has (0/−1) at 0.87 eV. That puts (0/−1) 1.02 eV below HSE06's conduction-band bottom.", "At a charge of 0, with two unpaired electrons and 94% of the atoms' spin on one V, it has 6 S at 2.43 to 2.65 Å, where Sc had 6 S at 2.54 to 2.66 Å. At a charge of −1, with three unpaired electrons and 96% of the atoms' spin on one V, it has 6 S at 2.50 to 2.66 Å, where Sc had 6 S at 2.54 to 2.66 Å."]}, "run_times": {"this_property": ["Our DFT code, r²SCAN DFPT permittivity and Born charges with their ground state (4 atoms, 243 k-points, further k-points of its own for the field's response): 18 s on 4 vCPUs (AMD EPYC).", "Our DFT code, RPA@r²SCAN dielectric matrix at one q-point with its ground state (4 atoms, 9 k-points, 650 empty bands, 150 eV screening cutoff): 8 s on 4 vCPUs (AMD EPYC).", "Our DFT code, DD-RSH-CAM single point (4 atoms, 243 k-points): 18 s on 16 vCPUs (AMD EPYC).", "Our DFT code, DD-RSH-CAM's screened stand-in single point with band energies (4 atoms, 243 k-points, bands at 2 k-points): 53 s on 16 vCPUs (AMD EPYC).", "Our DFT code, r²SCAN single point (4 atoms, 144 k-points): 5 s on 4 vCPUs (AMD EPYC).", "Our DFT code, HSE06 single point with band energies (4 atoms, 243 k-points, bands at 2 k-points): 26 s on 16 vCPUs (AMD EPYC).", "Our DFT code, r²SCAN single point with band energies (4 atoms, 288 k-points, bands at 4 k-points): 6 s on 4 vCPUs (AMD EPYC).", "Our DFT code, r²SCAN DFPT Γ-point phonons, permittivity and Born charges with their ground state (4 atoms, 243 k-points, further k-points of its own for the field's response): 38 s on 4 vCPUs (AMD EPYC).", "pydefect, finite-size charge corrections, 39 runs: 2 to 3 s each on 4 vCPUs, summing to 92 s.", "Our DFT code, DD-RSH-CAM single point of a supercell, 4 runs (48 atoms, 1 k-point): from 64 s to 5.2 min (spin-polarised) on 4 vCPUs (Intel Xeon), summing to 13 min.", "Its runs, timed or not, include those on the perfect crystal, and the semilocal search for the defect's structures."]}}